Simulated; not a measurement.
{"series": "Wet etching of Si(CH₂Cl)(CH₃)₂–OSiH₃, with 3 further water molecules", "what_changes": "the etchant", "about": "These values are gathered from the members' own records, and the series may have further members that aren't given here. A pair of members is compared in the methods that have both. The methods disagree on it if two put it in opposite orders, each by more than any stated margin, and it's otherwise too close to tell if one is within that margin. Signs are counted likewise. A percentage is null where the mean size is within the margin. Agreement between methods doesn't show that they're right.", "quantities": [{"quantity": "the free-energy barrier at 25 °C, in kJ/mol, as the largest rise from the separate reactants, their complex or an intermediate", "methods_and_checks": ["Each cluster is a free molecule, whose name gives the bond that breaks after a dash, or as atoms 1 and 2 of its SMILES, and one step's rate isn't a film's etch rate. The functionals' values are def2-TZVPD single points by PySCF 2.15.1, in SMD water unless another continuum is named, on B3LYP-D4's structures, which a learned potential proposed, and with B3LYP-D4's vibrations. Any CCSD(T) is Psi4 1.11's DLPNO, with MP2's correction to the basis limit and ωB97M-V's solvation. The separate reactants are the cluster alone, and the etchant with its waters, each at 1 mol/L but for water, which is pure. Every method's barrier is along the path whose top is the lowest found by ωB97M-V, though it may start from a minimum beside that path, and every method's highest free energy is on that same path, which needn't be the lowest by the other methods. These calculations missed their check against measurements. ωB97M-V's barriers are 13 kJ/mol (17%) off on average for molecules in water, and order 49 of 53 clearly different pairs rightly, but its differences are about as far off as the measured ones are large. Against films' etch rates it's 27 kJ/mol (30%) off for Si, Ge and their compounds, and 44 (54%) too low for metals' oxides. It orders only 24 of 35 clear pairs of films rightly, and wrongly makes nitride faster than silica in dilute HF, and Ge slower than Si in H₂O₂.", {"for": ["OH⁻", "H₃O⁺ (hydrolysis)", "water, helped by H₃PO₄"], "about": "Water's own path also runs in such a bath, so a barrier above water's doesn't mean that this etchant slows the step."}, {"for": ["H₃O⁺ (hydrolysis)"], "about": "H₃O⁺ has to stay beside the bond, and one of its own few waters attacks, so its barrier is probably higher than in a bath. "}, {"for": ["HF with H₃O⁺"], "about": "The etchant's parts start together, and the cost of bringing them together from a dilute bath is left out."}], "members": [{"member": "water", "note": "Associative.", "ωB97M-V": 134.1, "PBE0-D3(BJ)": 129.7, "r²SCAN-D4": 122.8, "LC-ωPBE-D3(BJ)": 137.0, "ωB97M-V in C-PCM": 142.0}, {"member": "OH⁻", "note": "Associative.", "ωB97M-V": 63.7, "PBE0-D3(BJ)": 70.9, "r²SCAN-D4": 63.2, "LC-ωPBE-D3(BJ)": 73.5, "ωB97M-V in C-PCM": 60.8}, {"member": "H₃O⁺ (hydrolysis)", "note": "Direct.", "PBE0-D3(BJ)": 101.2, "r²SCAN-D4": 102.7, "LC-ωPBE-D3(BJ)": 99.0, "ωB97M-V in C-PCM": 102.8}, {"member": "HF", "note": "Associative.", "ωB97M-V": 99.8, "PBE0-D3(BJ)": 105.4, "r²SCAN-D4": 94.4, "LC-ωPBE-D3(BJ)": 104.6, "ωB97M-V in C-PCM": 116.7}, {"member": "F⁻", "note": "Associative.", "ωB97M-V": 80.5, "PBE0-D3(BJ)": 89.4, "r²SCAN-D4": 80.4, "LC-ωPBE-D3(BJ)": 93.8, "ωB97M-V in C-PCM": 79.0}, {"member": "HF₂⁻", "note": "Associative.", "ωB97M-V": 85.1, "PBE0-D3(BJ)": 89.4, "r²SCAN-D4": 78.9, "LC-ωPBE-D3(BJ)": 92.7, "ωB97M-V in C-PCM": 85.3}, {"member": "HF with H₃O⁺", "note": "Direct. Its zero leaves out the coming together of HF and H₃O⁺ from a dilute bath, whose free energy is +21 kJ/mol by ωB97M-V at 1 mol/L, from three waters round each.", "ωB97M-V": 81.6, "PBE0-D3(BJ)": 86.5, "r²SCAN-D4": 81.2, "LC-ωPBE-D3(BJ)": 85.9, "ωB97M-V in C-PCM": 91.0}, {"member": "H₃PO₄", "note": "Direct.", "ωB97M-V": 103.0, "PBE0-D3(BJ)": 103.1, "r²SCAN-D4": 100.7, "LC-ωPBE-D3(BJ)": 102.9, "ωB97M-V in C-PCM": 107.4}, {"member": "water, helped by H₃PO₄", "note": "Direct.", "ωB97M-V": 103.6, "PBE0-D3(BJ)": 104.9, "r²SCAN-D4": 102.7, "LC-ωPBE-D3(BJ)": 102.8, "ωB97M-V in C-PCM": 118.5}]}, {"quantity": "the path's highest free energy above the separate reactants at 25 °C, in kJ/mol", "methods_and_checks": ["Each cluster is a free molecule, whose name gives the bond that breaks after a dash, or as atoms 1 and 2 of its SMILES, and one step's rate isn't a film's etch rate. The functionals' values are def2-TZVPD single points by PySCF 2.15.1, in SMD water unless another continuum is named, on B3LYP-D4's structures, which a learned potential proposed, and with B3LYP-D4's vibrations. Any CCSD(T) is Psi4 1.11's DLPNO, with MP2's correction to the basis limit and ωB97M-V's solvation. The separate reactants are the cluster alone, and the etchant with its waters, each at 1 mol/L but for water, which is pure. Every method's barrier is along the path whose top is the lowest found by ωB97M-V, though it may start from a minimum beside that path, and every method's highest free energy is on that same path, which needn't be the lowest by the other methods. These calculations missed their check against measurements. ωB97M-V's barriers are 13 kJ/mol (17%) off on average for molecules in water, and order 49 of 53 clearly different pairs rightly, but its differences are about as far off as the measured ones are large. Against films' etch rates it's 27 kJ/mol (30%) off for Si, Ge and their compounds, and 44 (54%) too low for metals' oxides. It orders only 24 of 35 clear pairs of films rightly, and wrongly makes nitride faster than silica in dilute HF, and Ge slower than Si in H₂O₂.", {"for": ["OH⁻", "H₃O⁺ (hydrolysis)", "water, helped by H₃PO₄"], "about": "Water's own path also runs in such a bath, so a barrier above water's doesn't mean that this etchant slows the step."}, {"for": ["H₃O⁺ (hydrolysis)"], "about": "H₃O⁺ has to stay beside the bond, and one of its own few waters attacks, so its barrier is probably higher than in a bath. "}, {"for": ["HF with H₃O⁺"], "about": "The etchant's parts start together, and the cost of bringing them together from a dilute bath is left out."}], "members": [{"member": "water", "ωB97M-V": 134.1, "PBE0-D3(BJ)": 129.7, "r²SCAN-D4": 122.8, "LC-ωPBE-D3(BJ)": 137.0, "ωB97M-V in C-PCM": 142.0}, {"member": "OH⁻", "ωB97M-V": 63.7, "PBE0-D3(BJ)": 70.9, "r²SCAN-D4": 63.2, "LC-ωPBE-D3(BJ)": 73.5, "ωB97M-V in C-PCM": 60.8}, {"member": "H₃O⁺ (hydrolysis)", "PBE0-D3(BJ)": 101.2, "r²SCAN-D4": 102.7, "LC-ωPBE-D3(BJ)": 99.0, "ωB97M-V in C-PCM": 102.8}, {"member": "HF", "ωB97M-V": 99.8, "PBE0-D3(BJ)": 105.4, "r²SCAN-D4": 94.4, "LC-ωPBE-D3(BJ)": 104.6, "ωB97M-V in C-PCM": 116.7}, {"member": "F⁻", "ωB97M-V": 80.5, "PBE0-D3(BJ)": 89.4, "r²SCAN-D4": 80.4, "LC-ωPBE-D3(BJ)": 93.8, "ωB97M-V in C-PCM": 79.0}, {"member": "HF₂⁻", "ωB97M-V": 85.1, "PBE0-D3(BJ)": 89.4, "r²SCAN-D4": 78.9, "LC-ωPBE-D3(BJ)": 92.7, "ωB97M-V in C-PCM": 85.3}, {"member": "HF with H₃O⁺", "ωB97M-V": 81.6, "PBE0-D3(BJ)": 86.5, "r²SCAN-D4": 81.2, "LC-ωPBE-D3(BJ)": 85.9, "ωB97M-V in C-PCM": 91.0}, {"member": "H₃PO₄", "ωB97M-V": 103.0, "PBE0-D3(BJ)": 103.1, "r²SCAN-D4": 100.7, "LC-ωPBE-D3(BJ)": 102.9, "ωB97M-V in C-PCM": 107.4}, {"member": "water, helped by H₃PO₄", "ωB97M-V": 103.6, "PBE0-D3(BJ)": 104.9, "r²SCAN-D4": 102.7, "LC-ωPBE-D3(BJ)": 102.8, "ωB97M-V in C-PCM": 118.5}]}, {"quantity": "the free energy of the whole reaction with the neutral reagent, between separate molecules with no explicit water at 25 °C, in kJ/mol", "methods_and_checks": ["Each cluster is a free molecule, whose name gives the bond that breaks after a dash, or as atoms 1 and 2 of its SMILES, and one step's rate isn't a film's etch rate. The functionals' values are def2-TZVPD single points by PySCF 2.15.1, in SMD water unless another continuum is named, on B3LYP-D4's structures, which a learned potential proposed, and with B3LYP-D4's vibrations. Any CCSD(T) is Psi4 1.11's DLPNO, with MP2's correction to the basis limit and ωB97M-V's solvation. The separate reactants are the cluster alone, and the etchant with its waters, each at 1 mol/L but for water, which is pure.", "Against eight measured equilibria, ωB97M-V's net reactions are 28 kJ/mol (109%) too favourable for the four in which HF replaces a borate's OH, and 6 (47%) off on average for the rest.", {"for": ["HF"], "about": "Against the NBS tables (Wagman et al., J. Phys. Chem. Ref. Data 11, Suppl. 2, 1982), ωB97M-V in SMD hydrates a lone HF 14 kJ/mol (43%) too weakly, and a water 4 kJ/mol (16%) too strongly, which by itself makes the side with HF too high."}], "members": [{"member": "water", "ωB97M-V": 7.6, "PBE0-D3(BJ)": 8.1, "r²SCAN-D4": 6.5, "LC-ωPBE-D3(BJ)": 10.4, "CCSD(T)": 9.5, "ωB97M-V in C-PCM": 7.9}, {"member": "HF", "ωB97M-V": -31.1, "PBE0-D3(BJ)": -29.1, "r²SCAN-D4": -34.0, "LC-ωPBE-D3(BJ)": -27.6, "CCSD(T)": -28.6, "ωB97M-V in C-PCM": -27.6}, {"member": "H₃PO₄", "ωB97M-V": 3.7, "PBE0-D3(BJ)": 3.6, "r²SCAN-D4": 5.0, "LC-ωPBE-D3(BJ)": 2.3, "CCSD(T)": 4.8, "ωB97M-V in C-PCM": 6.6}], "agreement": {"margin": 4.0, "all methods": {"on_each_member's_sign": {"agree": 2, "disagree": 0, "too_close_to_tell": 1}, "on_each_pair's_order": {"agree": 2, "disagree": 0, "too_close_to_tell": 1}}, "PBE0-D3(BJ) against ωB97M-V": {"on_each_member's_sign": {"agree": 2, "disagree": 0, "too_close_to_tell": 1}, "on_each_pair's_order": {"agree": 2, "disagree": 0, "too_close_to_tell": 1}, "mean_difference": 0.8, "mean_absolute_difference_as_percent_of_the_mean_size": 6.1, "mean_absolute_difference_in_changes_between_members_as_percent_of_their_mean_size": 5.4}, "r²SCAN-D4 against ωB97M-V": {"on_each_member's_sign": {"agree": 2, "disagree": 0, "too_close_to_tell": 1}, "on_each_pair's_order": {"agree": 2, "disagree": 0, "too_close_to_tell": 1}, "mean_difference": -0.9, "mean_absolute_difference_as_percent_of_the_mean_size": 12.5, "mean_absolute_difference_in_changes_between_members_as_percent_of_their_mean_size": 10.9}, "LC-ωPBE-D3(BJ) against ωB97M-V": {"on_each_member's_sign": {"agree": 2, "disagree": 0, "too_close_to_tell": 1}, "on_each_pair's_order": {"agree": 2, "disagree": 0, "too_close_to_tell": 1}, "mean_difference": 1.63, "mean_absolute_difference_as_percent_of_the_mean_size": 18.2, "mean_absolute_difference_in_changes_between_members_as_percent_of_their_mean_size": 12.7}, "CCSD(T) against ωB97M-V": {"on_each_member's_sign": {"agree": 2, "disagree": 0, "too_close_to_tell": 1}, "on_each_pair's_order": {"agree": 2, "disagree": 0, "too_close_to_tell": 1}, "mean_difference": 1.83, "mean_absolute_difference_as_percent_of_the_mean_size": 13.0, "mean_absolute_difference_in_changes_between_members_as_percent_of_their_mean_size": 3.6}, "ωB97M-V in C-PCM against ωB97M-V": {"on_each_member's_sign": {"agree": 2, "disagree": 0, "too_close_to_tell": 1}, "on_each_pair's_order": {"agree": 2, "disagree": 0, "too_close_to_tell": 1}, "mean_difference": 2.23, "mean_absolute_difference_as_percent_of_the_mean_size": 15.8, "mean_absolute_difference_in_changes_between_members_as_percent_of_their_mean_size": 8.3}}}]}